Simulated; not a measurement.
{"formula": "WFe5Al4", "space_group": "P4/mmm", "property": "relaxed structure and formation energy", "method": {"name": "r²SCAN", "program": "dft", "known_error": "On magnetic metals in our tests, it missed measured formation enthalpies by 0.08 eV per atom and volumes by 2% on average. Its competing phases and elements may have used any of our builds. Put on one zero, their energies agreed within 0.13 meV per atom in nine of ten, but about one magnetic run in fifty ended in another state."}, "notes": ["A learned potential took the relaxation's first steps, and DFT finished it. No distortion of lower symmetry was looked for, except any that an order of spins or orbitals brings, so the crystal may be unstable against one.", "The values with spin–orbit coupling rest on a further run, with no atom moved and the spins started along c. All the others leave it out.", "The hull is built from a list of measured and predicted phases of these elements, in the same method. Most of those were relaxed by a learned potential and then loosely by DFT, which in a few left the potential's cell as it was.", "In our tests the cohesive energies of 22 transition metals missed by 0.4 eV per atom on average, and a compound carries its elements' errors in proportion.", "The states at the Fermi level are averaged over about 0.1 eV.", "A label such as Fe1 counts that element's sites, in the structure's order.", "The formation energy is relative to bcc W, ferromagnetic bcc Fe and fcc Al.", "Our list of phases has no other structure of this formula, so none was compared.", "r²SCAN puts the magnetic metals Cr, Fe and Co too low in energy beside many of their compounds, so one that has been made can seem unstable, most of all where that element is among its competing phases. In our tests, the formation energies of CoSb, Co₂P, Zr₂Co, HfCo₂, FeGe, FeSi and Cr₃Si lay about 0.1 to 0.2 eV per atom above measured ones, but those of Pt's alloys with Cr or Fe (CrPt₃, FePt, FePt₃ and Fe₃Pt) lay about as far below.", "r²SCAN can give a metal moments that are too large, or that the real one lacks, and can choose the wrong order."], "values": {"formation_energy_eV_per_atom": -0.132, "energy_above_hull_meV_per_atom": 83, "cohesive_energy_eV_per_atom": 4.7, "band_gap_eV": 0.0, "states_at_fermi_level_per_eV_per_atom": 0.52, "unenhanced_sommerfeld_coefficient_mJ_per_K2_per_mol_of_atoms": 1.22, "density_g_per_cm3": 7.48, "volume_Å3_per_atom": 12.68, "magnetic_order": "antiferromagnetic", "kind_of_order_is_decided_in_this_method": true, "net_moment_μB_per_formula_unit": 0.0, "formation_energy_with_spin_orbit_eV_per_atom": -0.13, "band_gap_with_spin_orbit_eV": 0.0, "states_at_fermi_level_with_spin_orbit_per_eV_per_atom": 0.52, "dimensions_of_bonding": 3, "is_polar": false, "nearest_neighbours_Å": {"Fe–Al": 2.51, "W–Fe": 2.6}, "neighbours": {"W": "8 Fe at 2.60 Å, 2 Al at 2.95 Å and 4 W at 2.98 Å", "Fe1": "8 Al at 2.53 Å and 6 Fe (2 at 2.77 and 4 at 2.98 Å)", "Fe2": "4 Al at 2.54 Å, 4 W at 2.60 Å and 6 Fe (1 at 2.87, 4 at 2.98 and 1 at 3.04 Å)", "Fe3": "8 Al (4 at 2.51 and 4 at 2.55 Å) and 6 Fe (1 at 2.77, 1 at 2.87 and 4 at 2.98 Å)", "Al1": "8 Fe (4 at 2.54 and 4 at 2.55 Å), 5 Al (1 at 2.81 and 4 at 2.98 Å) and 1 W at 2.95 Å", "Al2": "8 Fe (4 at 2.51 and 4 at 2.53 Å) and 2 Al at 2.80 and 2.81 Å"}, "lowest_mixture_of_other_formulas": [{"formula": "Fe2Al", "space_group": "P-3m1", "share_of_atoms": 0.54, "formation_energy_eV_per_atom": -0.227, "structure_is_from": "Alexandria"}, {"formula": "Fe3Al4", "space_group": "C2/m", "share_of_atoms": 0.327, "formation_energy_eV_per_atom": -0.251, "structure_is_by_analogy": true}, {"formula": "W3Al", "space_group": "Pm-3n", "share_of_atoms": 0.133, "formation_energy_eV_per_atom": -0.082, "structure_is_by_analogy": true}], "energy_above_that_mixture_meV_per_atom": 83}, "structure": {"cell": {"a": 2.976, "c": 14.315}, "sites": [["W", "1a", 0, 0, 0], ["Fe", "1d", 0.5, 0.5, 0.5], ["Fe", "2h", 0.5, 0.5, 0.1062], ["Fe", "2h", 0.5, 0.5, 0.3063], ["Al", "2g", 0, 0, 0.2058], ["Al", "2g", 0, 0, 0.4022]], "relaxed_in": "r²SCAN", "before_relaxation": {"source": "a calculated one from the Alexandria database", "space_group": "P4/mmm", "cell": {"a": 2.904, "c": 14.423}, "sites": [["W", "1a", 0, 0, 0], ["Fe", "1d", 0.5, 0.5, 0.5], ["Fe", "2h", 0.5, 0.5, 0.1027], ["Fe", "2h", 0.5, 0.5, 0.3036], ["Al", "2g", 0, 0, 0.2076], ["Al", "2g", 0, 0, 0.4011]]}}, "run_times": {"relaxation_and_ground_state": ["The learned potential PET-OMat, first guess at the structure, which DFT may not use (10 atoms): 8 s on 4 vCPUs (Intel Xeon).", "r²SCAN single point, 27 runs (10 atoms): from 5 s (507 k-points, light settings) to 31 s (507 k-points, spin-polarised, light settings) on 4 vCPUs (AMD EPYC), summing to 6.5 min.", "r²SCAN single point, 28 runs (spin-polarised): from 7 s (20 atoms, 196 k-points, light settings) to 40 s (20 atoms, 200 k-points, light settings) on 16 vCPUs, summing to 7.5 min.", "r²SCAN relaxation, 10 runs (spin-polarised): from 11 s (10 atoms, 288 k-points, 2 steps) to 31 s (20 atoms, 162 k-points, 7 steps) on 16 vCPUs, summing to 3.3 min.", "r²SCAN single point (20 atoms, 200 k-points, spin-polarised, light settings): 23 s on 16 vCPUs (AMD EPYC).", "r²SCAN relaxation (20 atoms, 243 k-points, spin-polarised, 7 steps): 4.8 min on 16 vCPUs (Intel Xeon).", "r²SCAN single point with band energies (20 atoms, 392 k-points, bands at 106 k-points, spin-polarised): 42 s on 16 vCPUs (AMD EPYC).", "r²SCAN single point with density of states (20 atoms, 81 k-points, 648-point k-mesh for the density of states, spin-polarised): 22 s on 16 vCPUs (AMD EPYC).", "r²SCAN+SOC single point with density of states (20 atoms, 81 k-points, 648-point k-mesh for the density of states): 41 s on 16 vCPUs (AMD EPYC).", "Together these used 5.2 vCPU-hours."]}}